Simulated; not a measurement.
{"formula": "Mg2VF6", "space_group": "P4_2/mnm", "property": "effective masses", "method": {"name": "r²SCAN+U without spin–orbit coupling or phonons, as the bare bands' conductivity masses, averaged over each edge's carriers at 300 K", "program": "The DFT code and BoltzTraP2 26.3.1"}, "notes": ["A carrier's mass is the harmonic mean over directions.", "The distance to the next band is the least at one k-point, among the states within 0.1 eV of the edge.", "A density-of-states mass is that of one band with both spins which would hold as many carriers.", "The moments are held in their order, which a real crystal may have lost at 300 K. Another order, even of nearly the same energy, can halve or double a heavy mass.", "Values are capped at 50 mₑ. A heavier mass is only rough, and the interpolation's noise can make it far too light.", "These masses can depend strongly on the U, and with the same U two codes differed by a quarter in one of our tests. Real carriers in such a crystal may hop as small polarons, which are left out.", "The remaining notes are on the crystal's structure and ground state.", "In our tests on five chlorides and bromides, the gap in r²SCAN with a U was up to 1.5 eV too narrow. We have tested no fluoride, whose gap may be several eV too narrow.", "r²SCAN+U can choose the wrong magnetic order, or give one to a crystal that really has none."], "caution": "Some of these results are doubtful; see the notes after them.", "values": {"electron_mass_mₑ": 0.55, "electron_masses_by_direction_mₑ": {"in the ab plane": 0.57, "along c": 0.52}, "electron_density_of_states_mass_mₑ": 0.34, "effective_density_of_conduction_states_at_300_K_per_cm3": 5e+18, "conduction_bottom_at": "Γ", "distance_to_the_next_conduction_band_of_its_spin_eV": 1.08, "distance_to_the_conduction_bottom_of_the_other_spin_eV": 0.29, "hole_mass_mₑ": 39, "hole_masses_by_direction_mₑ": {"in the ab plane": 31, "along c": "over 50"}, "hole_density_of_states_mass_mₑ": 12, "effective_density_of_valence_states_at_300_K_per_cm3": 9.9e+20, "valence_top_at": "Γ", "distance_to_the_next_valence_band_of_its_spin_eV": 0.0, "distance_to_the_valence_top_of_the_other_spin_eV": "over 3"}, "structure": {"cell": {"a": 4.692, "c": 9.321}, "sites": [["Mg", "4e", 0, 0, 0.3332], ["V", "2a", 0, 0, 0], ["F", "4f", 0.3116, 0.3116, 0], ["F", "8j", 0.2996, 0.2996, 0.3265]], "relaxed_in": "r²SCAN+U (U = 1 eV on V)", "starting_structure": "a calculated one from the Alexandria database"}, "ground_state": {"method": "r²SCAN+U", "program": "dft", "energy_above_hull_meV_per_atom": 4, "magnetic_order": "ferromagnetic", "kind_of_order_is_decided_in_this_method": false}, "notes_on_the_results": {"notes": ["Holes, whose edge lies at Γ: 31.4 mₑ in the ab plane and 75 along c, with a harmonic mean of 39.0. Their density-of-states mass, that of one band with both spins which would hold as many carriers as all their valleys do, is 11.6 mₑ. At the edge's own wavevector, the next band of its spin lies 0.05 eV lower. Among the states within 0.1 eV of the edge, that vertical distance falls to zero. The other spin's edge lies about 4.96 eV lower.", "The remaining notes are on the crystal's structure and ground state.", "The magnetic order is undecided, since the lowest states are too close to rank with confidence.", "The gap depends on the order: in r²SCAN+U and on the same k-points, another state, with opposed spins and no net moment, has a gap that is 0.16 eV wider."], "on_the_method": {"known_error": "We have no test on magnets or on bands as narrow as its holes', whose masses depend strongly on the functional and the U, and whose real carriers often hop as small polarons."}}, "run_times": {"this_property": ["r²SCAN+U single point with band energies, 5 runs (18 atoms, 192 k-points, spin-polarised): from 10 s (bands at 40 k-points) to 33 s (bands at 320 k-points) on 16 vCPUs (AMD EPYC), summing to 98 s.", "BoltzTraP2, band interpolation and Boltzmann transport (18 atoms, 8 bands, 118 irreducible k-points): 6 s on 4 vCPUs (AMD EPYC).", "Together these used 27 vCPU-minutes."]}}